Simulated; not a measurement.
{"formula": "KEuCu2Te4", "space_group": "P4mm", "property": "Bader charges", "method": {"name": "r²SCAN+rVV10, with Bader's analysis of the density", "program": "our DFT code", "known_error": "In our tests on over 100 crystals, our DFT code's and VASP's mean charges of an element differed by 0.01 e in the median, and by about 0.3 e at most, in perchlorates, where our DFT code's match a calculation with all the electrons."}, "notes": ["Sites are numbered by element in the order of the structure's list, and are given only where an element's atoms differ by 0.05 e or more.", "A Bader charge is not an oxidation state: in a salt it's usually smaller, and in an alloy it also counts how the atoms share the space.", "Our own script averages the atoms' charges, and gives any maximum of the density on a bond between two like atoms of a non-metal or metalloid to those atoms.", "Electrons between the atoms, as in an electride, count as an atom's unless the density has a maximum there.", "The values leave out spin–orbit coupling.", "The remaining notes are on the crystal's structure and ground state.", "r²SCAN puts Eu's filled 4f levels too high, which narrows the gap of a compound of divalent Eu or closes it, and its volume can be 5% too small."], "caution": "The crystal's structure or ground state is in some doubt; see the notes after the results.", "values": {"mean_charges_e": {"K": 0.79, "Eu": 1.39, "Cu": 0.18, "Te": -0.63}, "charges_of_unlike_sites_e": {"Te1": -0.93, "Te2": -0.78, "Te3": -0.41}, "mean_basin_volumes_Å3": {"K": 20.8, "Eu": 20.1, "Cu": 15.3, "Te": 35.7}}, "structure": {"cell": {"a": 4.396, "c": 11.1}, "sites": [["K", "1a", 0, 0, 0], ["Eu", "1b", 0.5, 0.5, 0.4905], ["Cu", "2c", 0.5, 0, 0.7301], ["Te", "1a", 0, 0, 0.5857], ["Te", "1b", 0.5, 0.5, 0.859], ["Te", "2c", 0.5, 0, 0.261]], "relaxed_in": "r²SCAN+rVV10", "starting_structure": "a calculated one from the Materials Project"}, "ground_state": {"method": "r²SCAN+rVV10", "program": "our DFT code", "energy_above_hull_meV_per_atom": 23, "magnetic_order": "ferromagnetic", "kind_of_order_is_decided_in_this_method": false}, "notes_on_the_results": {"notes": ["The remaining notes are on the crystal's structure and ground state.", "The magnetic order is undecided, since the lowest states are too close to rank with confidence.", "r²SCAN+rVV10 can choose the wrong magnetic order in a metal."]}, "run_times": {"this_property": ["Our DFT code, r²SCAN+rVV10 single point with Bader charges (8 atoms, 512 k-points, spin-polarised): 56 s on 16 vCPUs (AMD EPYC)."]}}